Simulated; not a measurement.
{"property": "adsorption energy", "adsorbate": "EtSH", "adsorbate_name": "ethanethiol", "adsorbate_formula": "C2H6S", "surface": "bare Al(111)", "series": ["Adsorption of ethyl compounds, EtX, on bare Al(111), changing the head group X", "Adsorption of EtSH on the close-packed faces of bare metals, changing the metal"], "definition": "The energy of the slab with one adsorbate, less those of the relaxed clean slab and the free adsorbate, so that a negative one means binding. It has no zero-point, thermal or spin–orbit term.", "method": "Plane-wave PAW DFT, with a dipole correction and Gaussian smearing of 0.2 eV, extrapolated to none. r²SCAN+rVV10 relaxed the slabs at a cutoff of 570 eV with a shifted 2×2 mesh, and their energies are single points with a Γ-centred 3×3 mesh. rev-vdW-DF2 and vdW-DF2 each relaxed the lowest structure and its references again, with no search of its own (so a looser form may be lower in it) and with the slab scaled to its own lattice, at 510 eV (570 for vdW-DF2). The free adsorbate is in a box, at Γ with 0.01 eV of smearing, relaxed from a conformer that the learned potential OrbMol chose. The DFT code's cutoffs are the middle of a smooth edge, and its single points have its search for lower electronic states. The slab's runs have no spin.", "slab": "The slab was cut from the bulk crystal, with 4 atomic layers. The lowest 2 are held at the bulk's places. Its cell has 64 Al, and one adsorbate on one side, which is 0.91 per nm².", "search": "The learned potential PET-MAD with D3 and another learned potential proposed poses from 240 starts and 48 further moves. DFT took a few steps in 10 trials, and went on to relax 5. The search was for the whole molecule, and didn't look for its reactions, whose products may lie much lower. Starts were put in contact, so a barrier may lie between the gas and a structure here.", "known_errors": "Against 16 measured energies of NH₃ and small organic molecules on Cu, Ag, Au and Pt, r²SCAN+rVV10 failed our check. It missed them by 0.22 eV on average (31% of their mean), always binding too strongly, and changes between like cases by 0.22 eV (42%). The other methods' errors in the energies were 11% in rev-vdW-DF2, 34% in vdW-DF2 and 55% in RPBE (4 cases). Against the RPA on its own structures, on Cu, Ru, Mo and TiN, r²SCAN+rVV10 bound molecules more strongly by 0.42 eV on average (44%, in 38 cases), and atoms and radicals by 0.45 eV (12%, in 17). rev-vdW-DF2 did so by 21% and 13%. In 70 random cases, two searches that were at least as thorough as this one differed by over 0.05 eV in five (by up to 1.2 eV, or about 50%), and in a sixth only one of them found a minimum with the molecule whole. So a lower structure is missed in a few per cent or more. In 25 cases, 1.3 to 2 times the area moved the energy by 0.02 eV on average (1%), and 0.19 at most. On ten metallic faces two more held layers moved CO's and O's energies by 0.06 eV on average (2%), and by 0.13 at most.", "adsorption_energy_eV": {"r²SCAN+rVV10": -0.56, "rev-vdW-DF2": -0.56, "vdW-DF2": -0.36}, "agreement": "The 3 functionals agree on the sign. They span 0.20 eV, or 36% of r²SCAN+rVV10's value.", "log10_of_the_desorption_rate_per_s": {"about": "Only an estimate, which takes the binding energy for the barrier. Its prefactor of 1e16 per second is assumed, and could be off by two or three powers of ten. Each 0.1 eV of error in the energy is about another, and r²SCAN+rVV10 mostly binds too strongly, so the true rate is probably higher, and may lie outside the range. A reaction may come first.", "150 °C": {"r²SCAN+rVV10": 9, "range_over_the_functionals": [9, 12]}, "300 °C": {"r²SCAN+rVV10": 11, "range_over_the_functionals": [11, 13]}}, "in_r²SCAN+rVV10": {"geometry": {"about": "A bond here is a distance within 0.4 Å of the sum of two covalent radii, or 0.3 Å with H.", "binding": "Its S is bonded to 1 Al of the surface.", "bonds_to_the_surface": {"adsorbate S (which had bonds to 1 C and 1 H) to surface Al": {"ang": [2.61], "bond_index_ICOBI": [0.41]}}, "height_of_its_lowest_S_over_the_outermost_Al_ang": 2.75, "its_most_changed_bonds_free_and_adsorbed_ang": {"S–C": [[1.822, 1.836]]}, "angles_free_and_adsorbed_deg": {"at its bonded S": [[96.6], [97.3]]}, "largest_move_in_the_slab_but_for_H_ang": {"Al": 0.15}, "shortest_distance_to_its_periodic_images_ang": 7.15}, "parts_of_the_energy_eV": {"straining_the_slab": 0.04, "straining_the_adsorbate": 0.03, "joining_the_two_in_those_shapes": -0.63}, "rVV10's_term_within_the_whole_eV": -0.24, "bader_charges_e": {"warning": "Some basins in these runs were ill defined or lay off the nuclei, so these charges are less sure than usual.", "net_on_the_adsorbate's_atoms": -0.09, "at_its_closest_bonds_before_and_after": {"adsorbate S (which had bonds to 1 C and 1 H)": [0.0, -0.17], "surface Al": [0.01, 0.39]}}, "dipole_of_the_free_adsorbate_debye": 1.72, "work_function_clean_and_covered_eV": [4.17, 3.39], "structure": {"about": "In Å, from the slab's nearest atom, with z along the outward normal.", "cell_ang": [[11.281, 0.0, 0.0], [-5.641, 9.77, 0.0], [0.0, 0.0, 28.0]], "adsorbate": ["C 1.11 2.04 3.68", "C 1.30 0.57 3.39", "S -0.22 -0.10 2.60", "H 2.02 2.45 4.12", "H 0.91 2.61 2.76", "H 0.28 2.21 4.37", "H 2.13 0.39 2.71", "H 1.45 -0.01 4.30", "H 0.12 -1.40 2.65"], "nearest_atoms_of_the_slab": ["Al 0.00 0.00 0.00", "Al 2.82 -0.02 -0.18", "Al 1.41 2.44 -0.21", "Al 1.42 -2.46 -0.16", "Al -1.42 -2.46 -0.19", "Al -1.42 2.45 -0.18", "Al -0.01 4.88 -0.15", "Al -2.84 -0.01 -0.18", "Al 4.23 2.43 -0.14", "Al 2.82 4.87 -0.17"]}}, "as_the_other_functionals_relaxed_it": {"rev-vdW-DF2": {"lattice_longer_by_percent": 1.3, "bond_from_its_S_to_Al_ang": 2.64}, "vdW-DF2": {"lattice_longer_by_percent": 2.6, "binding": "No atom of it is within bonding distance of the surface, and it has no ordinary hydrogen bond.", "distance_from_its_S_to_Al_ang": 3.27}}, "orbital_levels_from_the_vacuum_eV": {"about": "An empty level within 1.2 eV of the vacuum is left out.", "r²SCAN+rVV10": {"free_adsorbate": {"highest_filled": -5.78}}}, "runs_below": "They are those on the slab with its adsorbate, and any that ran out of memory. The references' had like inputs, and are left out with their warnings. The first steps were stopped after six on purpose, which the DFT code can call a failure.", "run_times": ["relaxations with a learned potential, and not DFT (73 atoms): 7 s on one shared H100.", "search for poses with the learned potential PET-MAD-S 1.6.0 and D3 (73 atoms): 1,604 s on 16 vCPUs (AMD EPYC).", "r²SCAN+rVV10 first steps from several poses in the DFT code, 3 runs (73 atoms): 152 to 411 s each on 8 vCPUs (AMD EPYC).", "r²SCAN+rVV10 relaxation, 5 runs (73 atoms): 37 to 345 s each on 8 vCPUs (AMD EPYC).", "r²SCAN+rVV10 single point, 5 runs (73 atoms): 46 to 261 s each on 8 vCPUs (AMD EPYC, Intel Xeon).", "rev-vdW-DF2 relaxation (73 atoms): 221 s on 8 vCPUs (AMD EPYC).", "rev-vdW-DF2 single point (73 atoms): 48 s on 8 vCPUs (AMD EPYC).", "vdW-DF2 relaxation (73 atoms): 341 s on 8 vCPUs (AMD EPYC).", "vdW-DF2 single point (73 atoms): 53 s on 8 vCPUs (AMD EPYC)."]}